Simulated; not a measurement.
{"formula": "CdIn2Se4", "space_group": "Fd-3m", "property": "effective masses", "method": {"name": "r²SCAN+rVV10 without spin–orbit coupling or phonons, as the bare bands' conductivity masses, averaged over each edge's carriers at 300 K", "program": "The DFT code and BoltzTraP2 26.3.1", "known_error": "In our tests against HSE06 with spin–orbit coupling, r²SCAN's mean masses were 8% off for the electrons of 12 semiconductors and 13% off for the holes of nine, which were mostly too light."}, "notes": ["The distance to the next band is the least at one k-point, among the states within 0.1 eV of the edge.", "Spin–orbit coupling on its heavy atoms can change the masses markedly.", "Coordinates of k are in the reciprocal axes of the conventional cell."], "caution": "The crystal's structure or ground state is in some doubt; see the notes after the results.", "structure": {"origin_choice": 2, "cell": {"a": 11.384}, "sites": [["Cd", "8a", 0.125, 0.125, 0.125], ["In", "16d", 0.5, 0.5, 0.5], ["Se", "32e", 0.259, 0.259, 0.259]], "relaxed_in": "r²SCAN+rVV10", "starting_structure": "a calculated one from the Materials Project"}, "values": {"electron_mass_mₑ": 0.08, "electron_density_of_states_mass_mₑ": 0.075, "effective_density_of_conduction_states_at_300_K_per_cm3": 5.2e+17, "conduction_bottom_at": "Γ", "distance_to_the_next_conduction_band_eV": 0.77, "hole_mass_mₑ": 1.1, "hole_density_of_states_mass_mₑ": 6.9, "effective_density_of_valence_states_at_300_K_per_cm3": 4.5e+20, "valence_top_at": "near k = (0.57, 0.57, 0)", "distance_to_the_next_valence_band_eV": 0.0}, "measured": ["Measured on CdIn2Se4 (phase not stated): electron mass 0.15 m_e (approximate, nearly independent of composition across the CdIn2Se4-CdIn2Te4 alloys, thermoelectric power).", "Measured on CdIn2Se4 (phase not stated): electron mass 0.15 m_e."], "ground_state": {"method": "r²SCAN+rVV10", "program": "dft", "energy_above_hull_meV_per_atom": 0, "magnetic_order": "none"}, "notes_on_the_results": {"notes": ["The remaining notes are on the crystal's structure and ground state.", "At its size, the gap in r²SCAN+rVV10 is typically 20 to 40% too narrow, by our tests, and can be under half the real one."]}, "run_times": {"this_property": ["r²SCAN+rVV10 single point with band energies, 2 runs (14 atoms, 4×4×4 k-mesh): 13 s (bands at 1 k-point) and 25 s (bands at 10 k-points) on 4 vCPUs (Intel Xeon).", "r²SCAN+rVV10 single point with band energies, 5 runs (14 atoms, 4×4×4 k-mesh): from 7 s (bands at 69 k-points) to 40 s (bands at 253 k-points) on 16 vCPUs, summing to 92 s.", "BoltzTraP2, band interpolation and Boltzmann transport (14 atoms, 9 bands, 505 irreducible k-points): 8 s on 4 vCPUs (Intel Xeon).", "Together these used 28 vCPU-minutes."]}}